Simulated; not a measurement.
{"formula": "NaAcCl4", "space_group": "I4_1/amd", "property": "refractive index and optical absorption", "method": {"name": "r²SCAN+rVV10 by independent particles, moved to HSE06's gap, without excitons, local fields, phonons or spin–orbit coupling", "program": "dft", "known_error": "In our tests on 54 crystals with direct gaps over 1.2 eV, it missed the refractive index measured below the gap by 3% on average, while Abbe numbers were about a quarter too high, and absorption near the edge was often only half the measured."}, "notes": ["The onsets rest on HSE06's gap, which is too narrow in such halides, and leave out excitons, which lower a real edge and so take back part of that error. In our tests on five, that gap lay from 1.5 eV under the measured edge of absorption to 0.3 above it.", "The remaining notes are on the crystal's structure and ground state.", "The gap of a halide in r²SCAN+rVV10 is typically 25 to 35% too narrow, by our tests."], "caution": "The crystal's structure or ground state is in some doubt; see the notes after the results.", "structure": {"origin_choice": 2, "cell": {"a": 6.921, "c": 13.847}, "sites": [["Na", "4a", 0, 0.75, 0.125], ["Ac", "4b", 0, 0.25, 0.375], ["Cl", "16f", 0.2513, 0, 0]], "relaxed_in": "r²SCAN+rVV10", "starting_structure": "a calculated one from the Alexandria database"}, "values": {"refractive_index_at_long_wavelengths": 1.74, "electronic_permittivity": 3.02, "refractive_index_at_589_nm": 1.76, "birefringence_at_long_wavelengths": 0.004, "birefringence_at_589_nm": 0.004, "abbe_number": 45, "onset_of_direct_absorption_at_1_per_μm_eV": 6.43, "onset_above_band_gap_eV": 0.59, "onset_of_direct_absorption_at_10_per_μm_eV": 6.92, "direct_absorption_at_589_nm_per_μm": 0, "efficiency_of_an_ideal_solar_cell_0.5_μm_thick_by_direct_absorption_percent": 0.0}, "ground_state": {"method": "r²SCAN+rVV10", "program": "dft", "energy_above_hull_meV_per_atom": 60, "magnetic_order": "none"}, "notes_on_the_results": {"notes": ["Every transition is moved up by 0.87 eV, which makes the least direct gap 6.01 eV, as in HSE06. The band gap in HSE06 is 5.84 eV, and without phonons nothing is absorbed between the two.", "The transition across r²SCAN+rVV10's least direct gap, at Γ, is forbidden or nearly so: its Kane energy 2|p|²/m is under 0.01 eV. The first transition at that point whose mean Kane energy is 1 eV or more lies 0.78 eV higher.", "Direct absorption that is under 1 per μm, but can still matter in a thick piece, begins at the least direct gap of 6.01 eV.", "Some polarisation reaches 1 per μm at 6.42 eV, and at 6.68 eV all of them do, a spread of 0.26 eV. By axis, it is first reached at 6.42 eV across c and 6.68 eV along c.", "Up to 13 eV, the mean ε₂, smoothed by 0.1 eV, has a peak of 6.4 at 9.1 eV.", "The remaining notes are on the crystal's structure and ground state.", "Another structure of this formula, one built by analogy with a form of NaErCl₄, in space group P2/c, lies 24 meV per atom below the crystal."]}, "run_times": {"this_property": ["HSE06 single point with band energies (12 atoms, 16 k-points, bands at 3 k-points): 17 s on 16 vCPUs (Intel Xeon).", "r²SCAN+rVV10 single point with independent-particle optics, 2 runs (12 atoms, 75 k-points): 48 s (1 k-point for the optics, 58 empty bands) and 5.8 min (84 empty bands, k·p interpolation between the k-points) on 4 vCPUs (Intel Xeon).", "Together these used 31 vCPU-minutes."]}}